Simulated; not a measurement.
{"formula": "C22H18N4O4", "space_group": "P-1", "property": "refractive index and optical absorption", "method": {"name": "r²SCAN+rVV10 by independent particles, moved to HSE06's gap, without excitons, local fields, phonons or spin–orbit coupling", "program": "dft", "known_error": "In our tests on three crystals of molecules or rare-gas atoms the refractive index was 6 to 9% too high, partly because their relaxed cells are denser than the measured ones."}, "notes": ["Local fields, which are strong in a molecule or a molecular ion, would lower the index most along its bonds, and can halve the birefringence, though they hardly changed a carbonate's.", "The onsets rest on HSE06's gap, which is too narrow in such crystals, and leave out excitons, which lower a real edge and so take back much of that error, or reverse it. In our two tests, that gap lay 0.3 and 0.4 eV above the measured edge of absorption.", "Coordinates of k are in the reciprocal axes of the conventional cell."], "caution": "The crystal's structure or ground state is in some doubt; see the notes after the results.", "structure": {"cell": {"a": 6.863, "b": 7.691, "c": 8.407, "alpha": 74.02, "beta": 86.19, "gamma": 88.19}, "sites": [["C", "2i", 0.0373, 0.0617, 0.3762], ["C", "2i", 0.0733, 0.1003, 0.5338], ["C", "2i", 0.2024, 0.549, 0.2561], ["C", "2i", 0.2526, 0.7298, 0.2248], ["C", "2i", 0.2706, 0.555, 0.9749], ["C", "2i", 0.2739, 0.4625, 0.8489], ["C", "2i", 0.3136, 0.8236, 0.0666], ["C", "2i", 0.3282, 0.7389, 0.9371], ["C", "2i", 0.3422, 0.5596, 0.6898], ["C", "2i", 0.3973, 0.8291, 0.775], ["C", "2i", 0.404, 0.7385, 0.6547], ["H", "2i", 0.1563, 0.4632, 0.3778], ["H", "2i", 0.145, 0.2256, 0.9887], ["H", "2i", 0.168, 0.3309, 0.1705], ["H", "2i", 0.1934, 0.2426, 0.7806], ["H", "2i", 0.2402, 0.7932, 0.3248], ["H", "2i", 0.3483, 0.9657, 0.0384], ["H", "2i", 0.3474, 0.4906, 0.5931], ["H", "2i", 0.44, 0.9692, 0.7475], ["H", "2i", 0.4616, 0.805, 0.5302], ["O", "2i", 0.0836, 0.134, 0.2262], ["O", "2i", 0.1604, 0.2206, 0.5732], ["N", "2i", 0.2104, 0.4692, 0.1346], ["N", "2i", 0.2201, 0.2871, 0.8813]], "relaxed_in": "r²SCAN+rVV10", "starting_structure": "a measured one from the Crystallography Open Database"}, "values": {"refractive_index_at_long_wavelengths": 1.93, "electronic_permittivity": 3.73, "refractive_index_at_589_nm": 2.04, "refractive_index_at_589_nm_by_polarisation": {"at 23° from a": 1.63, "at 20° from b": 2.19, "at 28° from c": 2.25}, "birefringence_at_long_wavelengths": 0.539, "birefringence_at_589_nm": 0.614, "abbe_number": null, "onset_of_direct_absorption_at_1_per_μm_eV": 2.78, "onset_above_band_gap_eV": 0.44, "onset_of_direct_absorption_at_10_per_μm_eV": 3.02, "direct_absorption_at_589_nm_per_μm": 0, "efficiency_of_an_ideal_solar_cell_0.5_μm_thick_by_direct_absorption_percent": 7.9}, "ground_state": {"method": "r²SCAN+rVV10", "program": "dft", "energy_above_hull_meV_per_atom": 213, "magnetic_order": "none"}, "notes_on_the_results": {"notes": ["Every transition is moved up by 1.04 eV, which makes the least direct gap 2.43 eV, as in HSE06. The band gap in HSE06 is 2.33 eV, and without phonons nothing is absorbed between the two.", "The transition across r²SCAN+rVV10's least direct gap, at the zone-boundary point k = (0, 0.5, 0), is forbidden or nearly so: its Kane energy 2|p|²/m is under 0.01 eV. The first transition at that point whose mean Kane energy is 1 eV or more lies 2.20 eV higher.", "Direct absorption that is under 1 per μm, but can still matter in a thick piece, begins at the least direct gap of 2.43 eV.", "Some polarisation reaches 1 per μm at 2.53 eV, and at 2.89 eV all of them do, a spread of 0.36 eV. The first polarisation lies at 42° from c and the last at 31° from a, 51° apart. In between, the strongest absorption falls back to 0.55 per μm, at 2.70 eV.", "Up to 9 eV, the mean ε₂, smoothed by 0.1 eV, has 5 peaks, of which the lowest in energy and the most prominent are 1.6 at 3.1 eV, 8.0 at 4.9 eV, 4.6 at 5.8 eV and 2.0 at 8.2 eV.", "The mean index rises by 0.1375 from 656 to 486 nm, for an Abbe number of 7.6, which doesn't count, since the crystal absorbs at or near those wavelengths.", "Sunlight (AM1.5G) offers 8.4 mA/cm² above the band gap of 2.33 eV, of which a film 500 nm thick on a mirror, with no reflection at its front, absorbs 4.3 by direct transitions. With only the radiative loss of a perfect absorber with that gap, a film's efficiency would be 7.9%.", "The remaining notes are on the crystal's structure and ground state.", "Its volume ends 6% smaller than in the measured structure from which it began. The calculation leaves out thermal and zero-point expansion.", "In our tests on crystals of molecules, so narrow a gap in r²SCAN+rVV10 was typically 25 to 40% narrower than HSE06's, which may itself be too narrow."]}, "run_times": {"this_property": ["HSE06 single point with band energies (48 atoms, 36 k-points, bands at 7 k-points): 31 s on 32 vCPUs (Intel Xeon).", "r²SCAN+rVV10 single point with independent-particle optics (48 atoms, 48 k-points, 184 bands, k·p interpolation between the k-points): 30 s on 16 vCPUs (Intel Xeon).", "r²SCAN+rVV10 single point with independent-particle optics (48 atoms, 48 k-points, 1 k-point for the optics, 57 empty bands): 23 s on 16 vCPUs (AMD EPYC).", "Together these used 31 vCPU-minutes."]}}